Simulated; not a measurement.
{"property": "energy of a planar fault", "host": "Cu3Au", "host_structure": "L1₂", "fault": "superlattice intrinsic stacking fault on (1 1 1), with a shift of 1/3[-1 -1 2]", "condition": "+2% of biaxial strain", "series": ["The superlattice intrinsic stacking fault on (1 1 1), with a shift of 1/3[-1 -1 2] in L1₂ Cu3Au, by biaxial strain"], "definition": "The energy is the excess over the perfect crystal, for each unit of the fault's area. The strain lies in the fault's plane, and the crystal is free along the normal.", "method": "r²SCAN, with plane waves and PAW, in a periodic cell of 44 atoms with no vacuum, and one fault in its 23 Å. Its structure was searched for in the unstrained neutral crystal. The learned potential PET-MAD relaxed 4 shaken starts, and 4 in cells doubled in the plane. r²SCAN relaxed the ideal structure, the potential's lowest and a shake of the best, with the atoms and the cell's third vector free. No atom was added or removed. The best was then shaken and relaxed again with the biaxial strain, so a quite different form that this favours would be missed. The plane waves faded out smoothly about a cutoff of 450 eV, with Gaussian smearing of 0.2 eV, and energies are taken to zero width. It was relaxed on 8×8×2 k-points, and its energy is on 15×15×4. The DFT code's search for lower electronic states ran on each final structure, on the coarser mesh, and included magnetic ones. PBEsol, RPBE and LDA repeated it as single points on r²SCAN's structures, at 360, 360 and 360 eV. The structures were scaled by 0.994 for PBEsol, 1.024 for RPBE and 0.983 for LDA, which brings the pure host to that functional's own volume. There is no spin–orbit coupling, and no vibration or temperature. Neighbours are listed out to 3.22 Å, or to 1.22 times the nearest one's distance if that is more.", "known_errors": "This method missed its check against measurements. On 15 faults in eight ordered metals the median error was 41% (57 mJ/m²), 13 were too high, seven of them twofold or more, and only 52 of 75 pairs were in the right order. Cells half as long again moved 14 faults' energies by 1.2 mJ/m² (0.5%) on average, and at most by 9 (2.5%). A search with about three times the starts changed none of 19 boundaries drawn at random. A metal's expansion is an estimate, corrected by the finer mesh's stress and a guessed stiffness, and can differ by 0.05 Å from its relaxed structure's. The effect of strain or of carriers hasn't been checked against measurements.", "fault_energy_mJ_per_m2": {"r2SCAN": 70.0, "PBEsol": 84.9, "RPBE": 61.8, "LDA": 90.8}, "agreement": "The methods agree on the sign. They span 29, or 38% of their mean size.", "at_the_fault_r2SCAN": {"energy_for_each_cell_of_the_plane_meV": 109.8, "area_of_that_cell_ang2": 25.12, "on_the_coarser_mesh_mJ_per_m2": 81.7, "expansion_along_the_normal_ang": 0.01, "nearest_inequivalent_atoms": [{"element": "Au", "height_ang": -1.06, "neighbours_ang": "3 Cu at 2.641, 3 Cu at 2.664, 6 Cu at 2.694", "bader_charge_e": -0.56}, {"element": "Au", "height_ang": 1.04, "neighbours_ang": "3 Cu at 2.641, 3 Cu at 2.664, 6 Cu at 2.694", "bader_charge_e": -0.56}, {"element": "Cu", "height_ang": 1.06, "neighbours_ang": "2 Cu at 2.570, 2 Cu at 2.596, 2 Cu at 2.606, 1 Au at 2.652, 1 Au at 2.664, 2 Au at 2.694, 2 Cu at 2.816", "bader_charge_e": 0.18}, {"element": "Au", "height_ang": 3.15, "neighbours_ang": "3 Cu at 2.637, 3 Cu at 2.652, 6 Cu at 2.693", "bader_charge_e": -0.57}, {"element": "Cu", "height_ang": 3.17, "neighbours_ang": "2 Cu at 2.606, 2 Cu at 2.619, 1 Au at 2.630, 1 Au at 2.641, 2 Au at 2.693, 4 Cu at 2.693", "bader_charge_e": 0.2}, {"element": "Cu", "height_ang": 5.28, "neighbours_ang": "2 Cu at 2.619, 1 Au at 2.632, 2 Cu at 2.632, 1 Au at 2.637, 4 Cu at 2.693, 2 Au at 2.693", "bader_charge_e": 0.19}, {"element": "Au", "height_ang": 5.29, "neighbours_ang": "3 Cu at 2.625, 3 Cu at 2.630, 6 Cu at 2.693", "bader_charge_e": -0.58}]}, "perfect_crystal_r2SCAN": {"space_group": "Pm-3m (221)", "unstrained_cell_to_which_the_indices_refer": {"a_ang": 3.734, "b_ang": 3.734, "c_ang": 3.734, "alpha": 90.0, "beta": 90.0, "gamma": 90.0}, "bulk_modulus_at_fixed_shape_and_sites_GPa": 161, "stress_xx_yy_zz_GPa_tension_positive": [4.7, 4.7, 0.0], "atoms": [{"element": "Cu", "neighbours_ang": "2 Au at 2.628, 4 Cu at 2.628, 2 Au at 2.693, 4 Cu at 2.693", "bader_charge_e": 0.19}, {"element": "Au", "neighbours_ang": "6 Cu at 2.628, 6 Cu at 2.693", "bader_charge_e": -0.57}]}, "structure_r2SCAN": {"space_group": "P-3m1 (164)", "cell_ang": [[5.386, 0.0, 0.0], [2.693, 4.665, 0.0], [0.0, 0.0, 23.31]], "atoms_ang": ["Cu 4.038 3.890 1.068", "Cu 5.385 1.556 1.068", "Cu 6.732 3.890 1.068", "Au 2.692 1.557 1.065", "Cu 4.034 0.782 3.188", "Cu 2.692 3.107 3.188", "Cu 1.349 0.782 3.188", "Au 5.385 3.112 3.188", "Cu 1.344 2.335 5.313", "Cu 2.692 0.001 5.313", "Cu 4.039 2.335 5.313", "Au -0.001 0.002 5.300", "Cu 4.038 3.890 7.421", "Cu 5.385 1.557 7.421", "Cu 6.731 3.890 7.421", "Au 2.692 1.557 7.442", "Cu 4.100 0.744 9.537", "Cu 2.692 3.183 9.537", "Cu 1.284 0.744 9.537", "Au 5.385 3.112 9.556", "Cu 3.977 3.925 11.667", "Cu 5.385 1.486 11.667", "Cu 6.793 3.925 11.667", "Au 2.692 1.557 11.647", "Cu 4.038 0.780 13.783", "Cu 2.692 3.112 13.783", "Cu 1.345 0.780 13.783", "Au 5.385 3.112 13.762", "Cu 1.346 2.334 15.891", "Cu 2.692 0.004 15.891", "Cu 4.037 2.334 15.891", "Au -0.001 0.002 15.903", "Cu 4.042 3.887 18.015", "Cu 5.385 1.562 18.015", "Cu 6.728 3.887 18.015", "Au 2.692 1.557 18.015", "Cu 4.039 0.779 20.135", "Cu 2.692 3.113 20.135", "Cu 1.345 0.779 20.135", "Au 5.385 3.112 20.139", "Cu 1.345 2.335 22.256", "Cu 2.692 0.002 22.256", "Cu 4.038 2.335 22.256", "Au -0.001 0.002 22.256"]}, "run_times": ["r²SCAN relaxation of the perfect crystal, in the DFT code (4 atoms): 24 s on 8 vCPUs (AMD EPYC).", "a search of a boundary's structures on the learned potential PET-MAD (44 atoms): 53 s on 16 vCPUs (AMD EPYC).", "r²SCAN relaxation of a fault, with single points of it and of the perfect crystal, in the DFT code (44 atoms): 1,644 s on 16 vCPUs (Intel Xeon).", "r²SCAN relaxation of a fault under its strain or carriers, with single points of it and of the perfect crystal, in the DFT code (44 atoms): 3,031 s on 16 vCPUs (Intel Xeon).", "PBEsol search for the perfect crystal's volume, in the DFT code (4 atoms): 5 s on 8 vCPUs (AMD EPYC).", "PBEsol single points on r²SCAN's structures, in the DFT code (44 atoms): 367 s on 16 vCPUs (Intel Xeon).", "RPBE search for the perfect crystal's volume, in the DFT code (4 atoms): 9 s on 8 vCPUs (AMD EPYC).", "RPBE single points on r²SCAN's structures, in the DFT code (44 atoms): 295 s on 16 vCPUs (Intel Xeon).", "LDA search for the perfect crystal's volume, in the DFT code (4 atoms): 6 s on 8 vCPUs (AMD EPYC).", "LDA single points on r²SCAN's structures, in the DFT code (44 atoms): 246 s on 16 vCPUs (Intel Xeon)."]}